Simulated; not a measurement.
{"formula": "La3SbO7", "space_group": "P-1", "property": "electric field gradients and quadrupole couplings", "method": {"name": "r²SCAN", "program": "dft", "known_error": "In our tests on 74 crystals, 83 quadrupole couplings of various elements lay typically 10% from the measured ones, and within 25% four times in five, though small ones can be far off."}, "notes": ["The gradients are for atoms at rest. Vzz is the tensor's principal value of largest size. A coupling is the size of eQVzz/h, for the isotope's tabulated quadrupole moment Q (Stone, IAEA, INDC(NDS)-0833, 2021). A site's number counts its element's sites in the structure's order.", "Spin–orbit coupling is left out, which can move the gradients at and beside Sb. In our tests it moved some heavy elements' by next to nothing, and Bi's in Bi₂Se₃ by over half.", "The remaining notes are on the crystal's structure and ground state.", "The gap in r²SCAN is typically 20 to 30% too narrow, by our tests."], "caution": "Some of these results are doubtful; see the notes after them.", "values": {"sites": {"La1": {"Vzz_1e21_V_per_m2": 13.5, "asymmetry": 0.46, "isotope": "139La", "quadrupole_coupling_size_MHz": 67.3, "highest_NQR_line_MHz": 14.1}, "La2": {"Vzz_1e21_V_per_m2": 11.4, "asymmetry": 0.82, "isotope": "139La", "quadrupole_coupling_size_MHz": 56.7, "highest_NQR_line_MHz": 11.3}, "La3": {"Vzz_1e21_V_per_m2": -15.6, "asymmetry": 0.63, "isotope": "139La", "quadrupole_coupling_size_MHz": 77.6, "highest_NQR_line_MHz": 15.9}, "Sb1": {"Vzz_1e21_V_per_m2": 13.4, "asymmetry": 0.35, "Vzz_axis": "along c", "isotope": "121Sb", "quadrupole_coupling_size_MHz": 176, "highest_NQR_line_MHz": 51.7}, "Sb2": {"Vzz_1e21_V_per_m2": -10.6, "asymmetry": 1.0, "isotope": "121Sb", "quadrupole_coupling_size_MHz": 139, "highest_NQR_line_MHz": 36.9}, "O1": {"Vzz_1e21_V_per_m2": 8.19, "asymmetry": 0.12, "isotope": "17O", "quadrupole_coupling_size_MHz": 5.07, "highest_NQR_line_MHz": 1.52}, "O2": {"Vzz_1e21_V_per_m2": 8.31, "asymmetry": 0.1, "isotope": "17O", "quadrupole_coupling_size_MHz": 5.14, "highest_NQR_line_MHz": 1.54}, "O3": {"Vzz_1e21_V_per_m2": 9.75, "asymmetry": 0.64, "isotope": "17O", "quadrupole_coupling_size_MHz": 6.03, "highest_NQR_line_MHz": 1.69}, "O4": {"Vzz_1e21_V_per_m2": 8.48, "asymmetry": 0.18, "isotope": "17O", "quadrupole_coupling_size_MHz": 5.25, "highest_NQR_line_MHz": 1.57}, "O5": {"Vzz_1e21_V_per_m2": 8.17, "asymmetry": 0.15, "isotope": "17O", "quadrupole_coupling_size_MHz": 5.06, "highest_NQR_line_MHz": 1.51}, "O6": {"Vzz_1e21_V_per_m2": -1.48, "asymmetry": 0.8, "isotope": "17O", "quadrupole_coupling_size_MHz": 0.918, "highest_NQR_line_MHz": 0.251}, "O7": {"Vzz_1e21_V_per_m2": -1.76, "asymmetry": 0.24, "isotope": "17O", "quadrupole_coupling_size_MHz": 1.09, "highest_NQR_line_MHz": 0.323}}}, "structure": {"cell": {"a": 6.716, "b": 6.735, "c": 7.866, "alpha": 73.1, "beta": 89.93, "gamma": 82.54}, "sites": [["La", "2i", 0.2527, 0.484, 0.3815], ["La", "2i", 0.2583, 0.4741, 0.8801], ["La", "2i", 0.4622, 0.9958, 0.2522], ["Sb", "1a", 0, 0, 0], ["Sb", "1b", 0, 0, 0.5], ["O", "2i", 0.0738, 0.6861, 0.602], ["O", "2i", 0.0756, 0.6904, 0.0525], ["O", "2i", 0.0799, 0.9506, 0.263], ["O", "2i", 0.2775, 0.0616, 0.5136], ["O", "2i", 0.2793, 0.0614, 0.9566], ["O", "2i", 0.4346, 0.3594, 0.1646], ["O", "2i", 0.4469, 0.3659, 0.6551]], "relaxed_in": "r²SCAN", "starting_structure": "a guess, made by putting other elements into another crystal's structure, and relaxing or resizing it with learned potentials"}, "ground_state": {"method": "r²SCAN", "program": "dft", "energy_above_hull_meV_per_atom": 16, "magnetic_order": "none"}, "notes_on_the_results": {"notes": ["By Löwdin's projections, Sb1's p orbital along the axis of Vzz holds 0.58 electrons, and the two across it 0.59 each on average; Sb2's p orbital along the axis of Vzz holds 0.59 electrons, and the two across it 0.59 each on average. These counts move charge from anions to cations, so they compare only between sites with like neighbours, and to about 0.03 electron. In our tests an imbalance of under 0.2 electron followed the gradient poorly.", "Where the asymmetry is near 1, Vzz's sign and axis say little.", "The remaining notes are on the crystal's structure and ground state.", "The crystal lies 16 meV per atom above another structure of this formula, one from the Materials Project in space group Cmcm."]}, "run_times": {"this_property": ["r²SCAN single point with electric field gradients (22 atoms, 120 k-points): 14 s on 16 vCPUs (AMD EPYC).", "r²SCAN single point (22 atoms, 120 k-points): 22 s on 16 vCPUs (AMD EPYC).", "Together these used 9.6 vCPU-minutes."]}}